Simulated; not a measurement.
{"formula": "MgGa2Bi", "space_group": "P4/mmm", "property": "plasma frequency and Fermi velocity", "method": {"name": "r²SCAN", "program": "The DFT code and BoltzTraP2 26.3.1", "known_error": "In our tests on 28 metals, its plasma frequencies missed the measured ones by 13% in the median and were mostly too high, most of all in the magnets Fe and FeSn, at 1.7 and 2.6 times the measured."}, "notes": ["BoltzTraP2 interpolated the bands from 3588 irreducible k-points. The sums over the Fermi surface are at 300 K, without spin–orbit coupling. The plasma frequency is Drude's, unscreened. All electrons are taken to have one mean free path λ, which isn't calculated. Correlations that make electrons heavier are left out."], "structure": {"cell": {"a": 4.279, "c": 4.966}, "sites": [["Mg", "1a", 0, 0, 0], ["Ga", "2e", 0, 0.5, 0.5], ["Bi", "1c", 0.5, 0.5, 0]], "relaxed_in": "r²SCAN", "starting_structure": "a calculated one from the Alexandria database"}, "values": {"plasma_frequency_eV": 7.64, "rms_fermi_velocity_1e5_m_per_s": 12.2, "resistivity_times_mean_free_path_1e-16_ohm_m2": 10.6, "lowest_plasma_frequency_eV": 7.52, "highest_plasma_frequency_eV": 7.7, "resistivity_times_mean_free_path_along_best_axis_1e-16_ohm_m2": 10.6, "resistivity_times_mean_free_path_along_worst_axis_1e-16_ohm_m2": 10.7}, "ground_state": {"method": "r²SCAN", "program": "dft", "energy_above_hull_meV_per_atom": 201, "magnetic_order": "none"}, "notes_on_the_results": {"notes": ["The plasma frequency is 7.70 eV in the ab plane and 7.52 along c, with a root mean square of 7.64. On their own k-mesh, these sums have 0.34 states per eV and atom at the Fermi level.", "The resistivity times λ is 10.7 × 10⁻¹⁶ Ω m² in the ab plane and 10.6 along c, with a harmonic mean of 10.6."]}, "run_times": {"this_property": ["r²SCAN single point with band energies, 7 runs (4 atoms, 490 k-points): from 8 s (bands at 320 k-points) to 14 s (bands at 210 k-points) on 4 vCPUs, summing to 80 s.", "r²SCAN single point with band energies, 2 runs (4 atoms, 490 k-points): 7 s (bands at 1,360 k-points) and 17 s (bands at 3,588 k-points) on 16 vCPUs (AMD EPYC).", "BoltzTraP2, band interpolation and Boltzmann transport, 4 runs (4 atoms): from 10 s (5 bands, 90 irreducible k-points) to 21 s (5 bands, 1,360 irreducible k-points) on 4 vCPUs (AMD EPYC), summing to 53 s.", "BoltzTraP2, band interpolation and Boltzmann transport (4 atoms, 5 bands, 3,588 irreducible k-points): 64 s on 32 vCPUs (Intel Xeon).", "Together these used 49 vCPU-minutes."]}}